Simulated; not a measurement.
{"formula": "C16H15F3N2S", "space_group": "P-1", "property": "effective masses", "method": {"name": "r²SCAN+rVV10 without spin–orbit coupling or phonons, as the bare bands' conductivity masses, averaged over each edge's carriers at 300 K", "program": "The DFT code and BoltzTraP2 26.3.1"}, "notes": ["A carrier's mass is the harmonic mean over directions.", "The distance to the next band is the least at one k-point, among the states within 0.1 eV of the edge.", "A density-of-states mass gives the effective density of states at 300 K, and can lie under the conductivity mass where a band isn't parabolic.", "Values are capped at 50 mₑ. A heavier mass is only rough, and the interpolation's noise can make it far too light.", "Coordinates of k are in the reciprocal axes of the conventional cell.", "The remaining notes are on the crystal's structure and ground state.", "In a crystal of molecules, the gap in r²SCAN+rVV10 was typically 35 to 45% narrower than by G₀W₀ in our tests."], "caution": "The crystal's structure or ground state is in some doubt; see the notes after the results.", "values": {"electron_mass_mₑ": 14, "electron_masses_by_direction_mₑ": {"at 31° from the normal to the bc plane": 11, "at 25° from [1−1−1]": 12, "at 9° from [1−11]": 20}, "electron_density_of_states_mass_mₑ": 8.6, "effective_density_of_conduction_states_at_300_K_per_cm3": 6.4e+20, "conduction_bottom_at": "zone-boundary point k = (−0.5, 0.5, 0.5)", "distance_to_the_next_conduction_band_eV": 0.02, "hole_mass_mₑ": 7.7, "hole_masses_by_direction_mₑ": {"at 19° from [110]": 3.1, "at 15° from [1−10]": 14, "normal to the ab plane": "over 50"}, "hole_density_of_states_mass_mₑ": 6.5, "effective_density_of_valence_states_at_300_K_per_cm3": 4.2e+20, "valence_top_at": "zone-boundary point k = (0, 0.5, 0)", "distance_to_the_next_valence_band_eV": 0.01}, "structure": {"cell": {"a": 6.509, "b": 6.993, "c": 16.333, "alpha": 76.07, "beta": 82.63, "gamma": 94.58}, "sites": [["C", "2i", 0.0583, 0.2963, 0.2424], ["C", "2i", 0.0166, 0.6351, 0.8338], ["C", "2i", 0.0203, 0.8549, 0.1661], ["C", "2i", 0.0483, 0.8249, 0.2508], ["C", "2i", 0.0697, 0.7345, 0.6798], ["C", "2i", 0.2321, 0.6183, 0.4169], ["C", "2i", 0.2231, 0.5958, 0.8309], ["C", "2i", 0.1907, 0.9144, 0.1013], ["C", "2i", 0.2468, 0.8565, 0.2723], ["C", "2i", 0.2738, 0.8325, 0.3641], ["C", "2i", 0.3066, 0.531, 0.9134], ["C", "2i", 0.2776, 0.6966, 0.6775], ["C", "2i", 0.3538, 0.6234, 0.7539], ["C", "2i", 0.3893, 0.9441, 0.1218], ["C", "2i", 0.4168, 0.9158, 0.2069], ["C", "2i", 0.4217, 0.3236, 0.4303], ["H", "2i", 0.0851, 0.219, 0.6986], ["H", "2i", 0.1348, 0.167, 0.85], ["H", "2i", 0.0116, 0.7906, 0.6202], ["H", "2i", 0.0827, 0.3847, 0.1057], ["H", "2i", 0.0786, 0.5517, 0.4111], ["H", "2i", 0.1661, 0.9163, 0.3944], ["H", "2i", 0.2168, 0.2598, 0.2408], ["H", "2i", 0.2329, 0.6107, 0.4845], ["H", "2i", 0.1676, 0.9375, 0.0352], ["H", "2i", 0.4315, 0.892, 0.3685], ["H", "2i", 0.3797, 0.8868, 0.5593], ["H", "2i", 0.5102, 0.5838, 0.3427], ["H", "2i", 0.4285, 0.055, 0.7772], ["H", "2i", 0.5146, 0.5953, 0.7536], ["H", "2i", 0.477, 1.0082, 0.9282], ["N", "2i", 0.3926, 0.5057, 0.3879], ["N", "2i", 0.4076, 0.7551, 0.598], ["S", "2i", 0.2545, 0.1932, 0.5175], ["F", "2i", 0.2341, 0.3415, 0.956], ["F", "2i", 0.2494, 0.6437, 0.967], ["F", "2i", 0.5157, 0.5423, 0.9023]], "relaxed_in": "r²SCAN+rVV10", "starting_structure": "a measured one from the Crystallography Open Database"}, "ground_state": {"method": "r²SCAN+rVV10", "program": "dft", "energy_above_hull_meV_per_atom": 226, "magnetic_order": "none"}, "notes_on_the_results": {"notes": ["Holes, whose edge lies at the zone-boundary point k = (0, 0.5, 0): 3.15 mₑ at 19° from [110], 14.5 at 15° from [1−10] and 1300 normal to the ab plane, with a harmonic mean of 7.75. Their density-of-states mass, with all bands and valleys, is 6.52 mₑ. At the edge's own wavevector, the next band lies 0.13 eV lower. Among the states within 0.1 eV of the edge, that vertical distance falls to about 0.01 eV.", "The remaining notes are on the crystal's structure and ground state.", "The crystal's relaxation moved far from the starting structure.", "Its volume ends 10% smaller and its cell's a ends 7% shorter than in the measured structure from which it began. The calculation leaves out thermal and zero-point expansion."], "on_the_method": {"known_error": "We have no test on crystals of molecules or on bands as narrow as its electrons' and holes', whose masses depend strongly on the functional, and whose real carriers often hop as small polarons."}}, "run_times": {"this_property": ["r²SCAN+rVV10 single point with band energies, 5 runs (74 atoms, 16 k-points): from 21 s (bands at 1 k-point) to 3.0 min (bands at 320 k-points) on 16 vCPUs (Intel Xeon), summing to 8.4 min.", "BoltzTraP2, band interpolation and Boltzmann transport (74 atoms, 8 bands, 234 irreducible k-points): 2 s on 4 vCPUs (AMD EPYC).", "Together these used 2.3 vCPU-hours."]}}